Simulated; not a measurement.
{"formula": "Sr2Sb2O2Se3", "space_group": "C2/m", "property": "relaxed structure and formation energy", "method": {"name": "r²SCAN", "program": "dft", "known_error": "On compounds other than oxides and halides in our tests, it missed measured formation enthalpies by 0.06 eV per atom and volumes by 1.6% on average. Its competing phases and elements may have used any of our builds. Put on one zero, their energies agreed within 0.13 meV per atom in nine of ten, but about one magnetic run in fifty ended in another state."}, "notes": ["A learned potential took the relaxation's first steps, and DFT finished it. No distortion of lower symmetry was looked for, except any that an order of spins or orbitals brings, so the crystal may be unstable against one.", "The values with spin–orbit coupling rest on a further run, with no atom moved. All the others leave it out.", "The hull is built from a list of measured and predicted phases of these elements, in the same method. Most of those were relaxed by a learned potential and then loosely by DFT, which in a few left the potential's cell as it was.", "A label such as Se1 counts that element's sites, in the structure's order."], "caution": "Some of these results are doubtful; see the notes after them.", "structure": {"cell": {"a": 13.394, "b": 4.036, "c": 9.561, "beta": 123.43}, "sites": [["Sr", "4i", 0.1021, 0, 0.3938], ["Sb", "4i", 0.3082, 0, 0.8553], ["O", "4i", 0.3137, 0, 0.6547], ["Se", "2a", 0, 0, 0], ["Se", "4i", 0.3686, 0, 0.2966]], "relaxed_in": "r²SCAN", "before_relaxation": {"source": "a calculated one from the Alexandria database", "space_group": "C2/m", "cell": {"a": 13.57, "b": 4.066, "c": 9.669, "beta": 123.93}, "sites": [["Sr", "4i", 0.1025, 0, 0.3936], ["Sb", "4i", 0.3094, 0, 0.8557], ["O", "4i", 0.3137, 0, 0.6533], ["Se", "2a", 0, 0, 0], ["Se", "4i", 0.3683, 0, 0.2944]]}}, "values": {"formation_energy_eV_per_atom": -1.677, "energy_above_hull_meV_per_atom": 0, "cohesive_energy_eV_per_atom": 4.11, "band_gap_eV": 0.94, "gap_is_direct": false, "least_direct_gap_eV": 1.02, "density_g_per_cm3": 5.29, "volume_Å3_per_atom": 23.96, "magnetic_order": "none", "formation_energy_with_spin_orbit_eV_per_atom": -1.67, "band_gap_with_spin_orbit_eV": 0.88, "least_direct_gap_with_spin_orbit_eV": 0.96, "dimensions_of_bonding": 3, "is_polar": false, "nearest_neighbours_Å": {"Sb–O": 1.96, "Sr–O": 2.48, "Sb–Se": 2.83}, "neighbours": {"Sr": "3 O (2 at 2.48 and 1 at 2.54 Å) and 5 Se (1 at 3.22, 2 at 3.39 and 2 at 3.42 Å)", "Sb": "1 O at 1.96 Å and 4 Se (2 at 2.83 and 2 at 2.94 Å) [SbOSe₄ square pyramid]", "O": "1 Sb at 1.96 Å and 3 Sr (2 at 2.48 and 1 at 2.54 Å)", "Se1": "4 Sb at 2.94 Å and 2 Sr at 3.22 Å", "Se2": "2 Sb at 2.83 Å (91° apart) and 4 Sr (2 at 3.39 and 2 at 3.42 Å)"}, "shortest_distances_of_other_pairs_Å": {"Sr–Sb": 3.7, "Sr–Sr": 3.88}, "lowest_mixture_of_other_formulas": [{"formula": "Sr3Sb4Se9", "space_group": "Pna2_1", "share_of_atoms": 0.444, "formation_energy_eV_per_atom": -1.077, "structure_is_by_analogy": true}, {"formula": "SrSb2O4", "space_group": "C2/m", "share_of_atoms": 0.389, "formation_energy_eV_per_atom": -2.017, "structure_is_by_analogy": true}, {"formula": "SrSe", "space_group": "Fm-3m", "share_of_atoms": 0.167, "formation_energy_eV_per_atom": -2.376, "structure_is_from": "the Materials Project"}], "energy_above_that_mixture_meV_per_atom": -18}, "measured": ["Measured at 295 K, in space group P2_1/c: a = 9.424 Å, b = 4.057 Å, c = 13.341 Å and β = 121.95° (Panella et al., Chemistry of Materials, 2016; COD 4002661). The relaxed volume is 0.3% smaller. The relaxed crystal is more symmetric than the measured one: its cell's shape differs by strains of up to 1.9%, and its atoms are displaced by up to 0.20 Å. The measured crystal has twice as many atoms in its primitive cell.", "The measured optical gap is 1.72 eV, at an unstated temperature, by diffuse reflectance, on a powder, for the crystal whose published structure has space group P2_1/c (Al Bacha et al., Chemistry of Materials, 2023).", "Measured on Sr2Sb2Se3O2 (P21/c): volume 24.05 Å³/atom (295 K, diffraction)."], "notes_on_the_results": {"notes": ["Through its 3 O and 5 Se, Sr shares faces with 3 Sr and 1 Sb, edges with 4 Sr and 3 Sb, and corners with 1 Sr and 6 Sb. Through its 1 O and 4 Se, Sb shares a face with 1 Sr, edges with 3 Sr and 3 Sb, and corners with 6 Sr and 2 Sb (Sb–Se–Sb 180°).", "The formation energy is relative to fcc Sr (ferromagnetic in r²SCAN, unlike the real metal; the moments lower that metal by about 8 meV per Sr atom), rhombohedral Sb, O₂ molecules and trigonal Se.", "No other structure of this formula was found to lie lower.", "No moments survive from a start with parallel spins.", "The band gap is indirect, from the zone-boundary point k = (1, 0, 0) to Γ. The least direct gap lies at the zone-boundary point k = (1, 0, 0). Here k is in the reciprocal axes of the conventional cell.", "Without spin–orbit coupling, a narrow gap in r²SCAN of a compound of Sb, Te, Hg or Tl can be too wide as well as too narrow."]}, "run_times": {"relaxation_and_ground_state": ["The learned potential PET-MAD, first guess at the structure, which DFT may not use (9 atoms): 15 s on 4 vCPUs (AMD EPYC).", "r²SCAN single point, 3 runs (9 atoms): from 7 s (60 k-points) to 16 s (200 k-points) on 4 vCPUs (AMD EPYC), summing to 33 s.", "r²SCAN relaxation (9 atoms, 108 k-points, 5 steps): 10 s on 16 vCPUs (AMD EPYC).", "r²SCAN single point with band energies (9 atoms, 108 k-points, bands at 168 k-points): 11 s on 16 vCPUs (AMD EPYC).", "r²SCAN single point with band energies, 3 runs (9 atoms, 108 k-points): from 9 s (bands at 10 k-points) to 17 s (bands at 31 k-points) on 4 vCPUs (AMD EPYC), summing to 41 s.", "r²SCAN+SOC single point with band energies (9 atoms, 60 k-points, bands at 12 k-points): 10 s on 16 vCPUs (AMD EPYC).", "Together these used 14 vCPU-minutes."]}}